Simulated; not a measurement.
{"material": "amorphous SiO₂/largely crystalline HfO₂ with an oxide layer of 50% Al and 50% Ca", "family": "dipole layers between amorphous silica and largely crystalline hafnia", "design": {"dopant": "Ca", "codopant": "Al", "share": 50}, "added_cations_1e14_per_cm2": {"Al": 3.63, "Ca": 3.63}, "method": "Learned potentials made this structure. NEP89 quenched the two films, and PET-MAD relaxed them, and then, with every mass set to 25 u, melted the middle of the stack at 5000 K, held it at 3200 K for 4.5 ps, cooled it to 1400 K in 9 ps and then to 100 K, and relaxed it. r²SCAN at 500 eV (PAW, Γ point, dipole correction) then relaxed it for up to 12 steps, towards 0.12 eV/Å. Atoms tagged 0 stayed where the potentials put them, and those tagged 2 moved as one body. The undoped stacks' and crystalline oxides' values were calculated beforehand in the DFT code, with the same PAW files. A threshold shift is the vacuum step of a blank, which is the same stack with a layer of HfO₂, less this stack's.", "check_against_measurements": "This method missed its check: for six elements, differences between mean shifts were 0.32 V off, where 0.25 was allowed and predicting no change gives 0.44. That supports a large change's direction, and not its size. The other quantities are unchecked. Measured with Al alone, in other stacks: +40 mV for each 10¹⁴/cm² (Suarez-Segovia et al., IEEE Electron Device Letters), and +0.12 V for 0.56 nm of its oxide (Zheng et al., IEEE Transactions on Electron Devices, 2022). No measured shift was compared for Ca.", "limits": "There is no silicon channel, gate metal or fixed charge, and the layer was put at the interface by hand. The potentials have no explicit long-range electrostatics. PET-MAD's energies favour large dipoles more than r²SCAN's do, so it probably exaggerates differences between layers. The slab's free faces can set its gap. The melt's height is fixed by an assumed volume for each oxide, which the added thickness mostly repeats.", "note": "This is one small glass. Its step scatters from glass to glass by 0.6 to 1.2 V, depending on the layer, so only the mean of many is a prediction. A state's shares are as the DFT code divides it among the atoms, and another division would give other shares.", "zero_of_the_shifts": "The blank only adds HfO₂ to HfO₂, which should shift nothing, yet its vacuum step lies 0.26 ± 0.05 V from that of the stack with no layer, for an unknown cause. So the zero of these shifts is unsure by about that much, and those from the blank were mostly more negative than the measured ones.", "threshold_shift_of_all_cells_V": {"mean": -0.407, "standard_error": 0.08, "cells": 128, "mean_from_the_stack_with_no_layer": -0.143}, "r2SCAN": {"vacuum_step_hafnia_less_silica_eV": -1.253, "slab_gap_eV": 4.304, "highest_filled_state_shares": {"O": 0.94, "Si": 0.01, "Hf": 0.03, "Ca": 0.02, "Al": 0.0}, "lowest_empty_state_shares": {"O": 0.4, "Si": 0.0, "Hf": 0.6, "Ca": 0.0, "Al": 0.0}, "threshold_shift_V": -0.608, "largest_force_left_eV_per_angstrom": 0.108, "dopants": {"Al": {"effective_coordination_number": 4.36, "oxygen_bond_angstrom": 1.802, "share_of_its_oxygens_on_Si": 0.46, "share_of_its_oxygens_on_Hf": 0.54}, "Ca": {"effective_coordination_number": 5.12, "oxygen_bond_angstrom": 2.367, "share_of_its_oxygens_on_Si": 0.53, "share_of_its_oxygens_on_Hf": 0.68}}, "Si_O_Si_bridges": 41, "oxygens_on_one_Si": 14, "O_O_bonds": 0}, "structure_from_the_learned_potentials": {"cell_angstrom": [10.5, 10.5, 28.0], "elements": "O O O O Si O Si O O O O O Si O O Si Si Si O Si Si O O O Si O Si O O Si O O O Si O O O O O Si Si O O Si O O O O O Si Si O O O O O O Si Si O Si O O O Si Si O O Si O O Si O Hf Hf O O O O O O O O O O O O Hf O O Hf Hf O O O Hf Hf O O Hf O Hf Hf O Hf Hf Hf Hf O O Hf O Hf O O O O O O O O O O Hf O O O O Hf Hf Hf Hf O O O O Hf O Hf O O Hf O O Ca O O O O O O O O Al O Al Al Al Ca Ca Ca O", "tags": "010011110010000101000110111100010010000011101100100010111111000110101101212112222211122112221222111211121121112222121111211121222112122222212111111111111111111111", "positions_angstrom": [[7.958, 3.794, 7.399], [5.918, 8.352, 9.798], [5.118, 6.359, 5.099], [9.864, 5.05, 5.848], [0.176, 6.615, 11.722], [0.975, 2.781, 9.625], [4.496, 4.412, 9.933], [5.272, 3.323, 13.915], [9.252, 0.925, 7.55], [0.346, 1.408, 5.418], [6.399, 2.088, 11.75], [6.62, 9.999, 7.413], [1.799, 3.466, 8.362], [5.679, 4.941, 7.188], [5.818, 0.955, 5.24], [9.386, 5.92, 15.862], [1.825, 1.175, 6.095], [2.965, 9.548, 9.341], [1.164, 7.209, 6.306], [4.845, 2.131, 5.791], [5.746, 4.946, 5.555], [5.959, 3.833, 9.41], [8.595, 0.868, 12.415], [1.703, 10.051, 6.101], [0.979, 1.265, 10.259], [3.319, 8.405, 10.478], [7.867, 5.981, 11.554], [6.864, 4.747, 11.984], [5.318, 7.782, 7.429], [0.31, 5.913, 6.88], [3.46, 8.271, 5.754], [4.456, 3.861, 11.459], [8.858, 8.914, 8.58], [5.643, 9.071, 8.362], [1.5, 5.786, 12.023], [2.117, 8.838, 8.179], [7.311, 4.863, 5.09], [4.976, 3.59, 5.039], [1.847, 2.175, 7.383], [2.095, 8.552, 6.581], [9.221, 7.376, 9.195], [10.392, 4.802, 15.267], [7.679, 0.481, 9.915], [9.296, 1.217, 5.921], [0.237, 7.848, 12.766], [3.256, 3.898, 9.003], [4.357, 10.012, 8.68], [9.771, 6.56, 7.905], [8.033, 6.481, 9.952], [6.4, 3.652, 7.872], [5.002, 7.804, 5.829], [8.697, 2.614, 5.345], [10.438, 7.37, 10.278], [8.28, 0.032, 5.372], [2.303, 0.366, 9.956], [0.919, 1.439, 11.857], [4.519, 6.049, 9.989], [8.931, 0.04, 8.924], [7.257, 0.705, 11.53], [9.217, 7.268, 14.977], [6.719, 10.214, 5.776], [3.318, 1.574, 5.517], [5.481, 2.404, 7.301], [1.434, 9.9, 13.78], [1.403, 0.987, 13.352], [8.514, 4.124, 5.903], [10.256, 0.341, 9.794], [6.064, 8.851, 5.151], [5.798, 3.484, 12.334], [7.605, 7.295, 12.406], [1.253, 4.799, 7.612], [4.746, 7.528, 10.59], [6.362, 2.488, 21.138], [9.294, 9.528, 18.744], [7.827, 2.485, 22.53], [5.172, 0.823, 19.274], [2.114, 2.914, 18.124], [1.109, 5.988, 21.141], [1.109, 9.492, 21.137], [1.112, 2.491, 21.147], [9.085, 9.501, 20.94], [3.873, 7.742, 22.896], [8.207, 8.556, 17.352], [8.429, 3.193, 14.162], [2.225, 5.736, 17.738], [6.679, 4.233, 22.96], [3.836, 9.502, 20.941], [1.24, 1.021, 17.602], [2.33, 3.727, 15.586], [3.871, 4.24, 22.907], [5.249, 7.736, 21.431], [7.832, 5.985, 22.529], [4.852, 6.457, 16.952], [1.434, 7.74, 22.949], [9.087, 2.489, 20.948], [5.243, 0.738, 21.43], [8.777, 1.301, 14.312], [5.442, 9.688, 17.273], [1.224, 8.108, 15.525], [10.493, 0.741, 21.432], [4.705, 4.274, 19.227], [4.975, 8.178, 16.047], [3.898, 2.437, 18.827], [6.684, 7.736, 22.956], [3.964, 9.431, 18.825], [6.461, 1.013, 17.469], [7.832, 9.489, 22.526], [0.976, 4.279, 17.03], [2.474, 0.722, 15.97], [2.72, 0.57, 18.86], [2.581, 5.988, 22.526], [6.359, 9.487, 21.141], [2.58, 2.489, 22.535], [9.119, 4.24, 22.903], [10.067, 4.196, 19.119], [1.428, 0.738, 22.959], [3.085, 8.811, 17.003], [3.781, 8.666, 14.545], [10.265, 7.788, 19.267], [10.281, 2.418, 17.116], [9.118, 0.737, 22.905], [10.325, 6.22, 17.199], [2.616, 7.817, 19.168], [3.958, 6.16, 18.75], [6.676, 0.738, 22.955], [10.388, 0.847, 19.296], [3.87, 0.741, 22.903], [1.431, 4.242, 22.961], [10.496, 7.741, 21.428], [9.058, 2.469, 18.785], [1.259, 7.684, 17.678], [10.495, 4.237, 21.435], [5.154, 7.754, 19.337], [9.086, 5.991, 20.944], [9.124, 7.742, 22.897], [3.839, 5.986, 20.944], [2.58, 9.492, 22.525], [3.836, 2.493, 20.949], [5.244, 4.234, 21.435], [7.982, 5.49, 16.478], [6.36, 5.984, 21.144], [3.641, 2.44, 15.1], [7.346, 2.893, 17.891], [7.955, 0.544, 18.698], [0.002, 3.885, 13.252], [6.436, 9.965, 12.15], [9.247, 9.736, 14.818], [0.283, 1.735, 14.252], [2.887, 1.597, 13.492], [6.583, 8.401, 14.75], [4.956, 7.551, 12.193], [9.418, 5.525, 11.939], [0.412, 9.64, 17.496], [10.489, 8.555, 14.321], [7.248, 1.072, 15.669], [2.42, 9.479, 15.377], [8.152, 8.591, 15.6], [6.388, 8.405, 12.901], [2.652, 7.692, 12.798], [6.909, 3.706, 15.689], [8.605, 6.067, 18.719], [4.773, 2.26, 16.896]]}, "structure_after_r2SCAN": {"cell_angstrom": [10.5, 10.5, 28.0], "elements": "O O O O Si O Si O O O O O Si O O Si Si Si O Si Si O O O Si O Si O O Si O O O Si O O O O O Si Si O O Si O O O O O Si Si O O O O O O Si Si O Si O O O Si Si O O Si O O Si O Hf Hf O O O O O O O O O O O O Hf O O Hf Hf O O O Hf Hf O O Hf O Hf Hf O Hf Hf Hf Hf O O Hf O Hf O O O O O O O O O O Hf O O O O Hf Hf Hf Hf O O O O Hf O Hf O O Hf O O Ca O O O O O O O O Al O Al Al Al Ca Ca Ca O", "tags": "010011110010000101000110111100010010000011101100100010111111000110101101212112222211122112221222111211121121112222121111211121222112122222212111111111111111111111", "positions_angstrom": [[7.958, 3.794, 7.399], [5.978, 8.38, 9.784], [5.118, 6.359, 5.099], [9.864, 5.05, 5.848], [0.423, 6.926, 11.649], [0.92, 2.803, 9.57], [4.511, 4.49, 9.905], [5.656, 3.644, 13.804], [9.252, 0.925, 7.55], [0.346, 1.408, 5.418], [6.553, 2.303, 11.623], [6.62, 9.999, 7.413], [1.799, 3.466, 8.362], [5.679, 4.941, 7.188], [5.818, 0.955, 5.24], [9.889, 6.401, 15.619], [1.825, 1.175, 6.095], [2.968, 9.551, 9.345], [1.164, 7.209, 6.306], [4.845, 2.131, 5.791], [5.746, 4.946, 5.555], [5.959, 3.873, 9.396], [8.701, 1.032, 12.267], [1.703, 10.051, 6.101], [0.987, 1.29, 10.21], [3.37, 8.444, 10.497], [8.074, 6.211, 11.556], [7.088, 4.954, 11.881], [5.318, 7.782, 7.429], [0.31, 5.913, 6.88], [3.46, 8.271, 5.754], [4.593, 4.066, 11.469], [8.858, 8.914, 8.58], [5.643, 9.071, 8.362], [1.694, 6.0, 11.957], [2.117, 8.838, 8.179], [7.311, 4.863, 5.09], [4.976, 3.59, 5.039], [1.847, 2.175, 7.383], [2.095, 8.552, 6.581], [9.319, 7.441, 9.17], [10.882, 5.276, 15.036], [7.701, 0.578, 9.829], [9.296, 1.217, 5.921], [0.662, 8.236, 12.573], [3.246, 3.906, 9.043], [4.357, 10.012, 8.68], [9.771, 6.56, 7.905], [8.17, 6.578, 9.951], [6.4, 3.652, 7.872], [5.002, 7.804, 5.829], [8.697, 2.614, 5.345], [10.599, 7.536, 10.17], [8.28, 0.032, 5.372], [2.307, 0.398, 9.897], [1.04, 1.6, 11.78], [4.519, 6.125, 9.909], [8.95, 0.046, 8.909], [7.333, 0.879, 11.43], [9.708, 7.741, 14.739], [6.719, 10.214, 5.776], [3.318, 1.574, 5.517], [5.481, 2.404, 7.301], [1.871, 10.308, 13.647], [1.756, 1.382, 13.219], [8.514, 4.124, 5.903], [10.269, 0.339, 9.801], [6.064, 8.851, 5.151], [6.027, 3.721, 12.197], [7.737, 7.537, 12.353], [1.253, 4.799, 7.612], [4.796, 7.57, 10.571], [6.933, 3.064, 20.853], [9.838, 10.068, 18.454], [8.398, 3.062, 22.246], [5.708, 1.394, 19.016], [2.621, 3.444, 17.878], [1.68, 6.564, 20.856], [1.68, 10.069, 20.853], [1.683, 3.067, 20.863], [9.656, 10.077, 20.655], [4.444, 8.318, 22.612], [8.722, 9.015, 17.135], [8.861, 3.583, 13.871], [2.743, 6.27, 17.507], [7.25, 4.81, 22.675], [4.407, 10.078, 20.656], [1.757, 1.546, 17.328], [2.812, 4.231, 15.35], [4.442, 4.816, 22.623], [5.82, 8.312, 21.146], [8.403, 6.561, 22.245], [5.363, 6.937, 16.688], [2.005, 8.317, 22.665], [9.658, 3.065, 20.664], [5.814, 1.314, 21.145], [9.146, 1.684, 14.057], [5.942, 10.236, 17.037], [1.78, 8.469, 15.243], [11.064, 1.317, 21.148], [5.247, 4.83, 18.953], [5.474, 8.688, 15.866], [4.415, 3.001, 18.552], [7.256, 8.312, 22.671], [4.48, 9.989, 18.569], [6.962, 1.552, 17.246], [8.403, 10.066, 22.242], [1.469, 4.807, 16.821], [3.007, 1.161, 15.71], [3.252, 1.122, 18.574], [3.152, 6.564, 22.242], [6.93, 10.064, 20.856], [3.151, 3.066, 22.25], [9.69, 4.816, 22.619], [10.618, 4.747, 18.816], [1.998, 1.314, 22.674], [3.59, 9.309, 16.753], [4.323, 9.106, 14.303], [10.821, 8.344, 18.992], [10.803, 2.942, 16.861], [9.69, 1.314, 22.62], [10.831, 6.743, 16.942], [3.148, 8.368, 18.924], [4.49, 6.701, 18.492], [7.247, 1.314, 22.671], [10.942, 1.387, 19.01], [4.44, 1.317, 22.619], [2.002, 4.818, 22.677], [11.068, 8.317, 21.143], [9.59, 3.012, 18.504], [1.793, 8.184, 17.435], [11.066, 4.814, 21.151], [5.698, 8.311, 19.045], [9.657, 6.567, 20.659], [9.694, 8.318, 22.612], [4.41, 6.562, 20.659], [3.151, 10.069, 22.24], [4.407, 3.069, 20.664], [5.815, 4.811, 21.15], [8.488, 5.972, 16.235], [6.931, 6.56, 20.86], [4.041, 2.863, 14.882], [7.871, 3.422, 17.614], [8.51, 1.085, 18.41], [0.439, 4.242, 13.075], [6.45, 10.185, 12.04], [9.725, 10.182, 14.635], [0.667, 2.117, 14.163], [3.182, 2.114, 13.239], [7.042, 8.815, 14.584], [5.116, 7.599, 12.155], [9.646, 5.894, 11.989], [0.932, 10.161, 17.174], [10.974, 9.025, 14.115], [7.694, 1.53, 15.431], [2.939, 9.911, 15.124], [8.625, 9.027, 15.378], [6.497, 8.642, 12.8], [2.947, 7.674, 12.991], [7.386, 4.202, 15.422], [9.114, 6.65, 18.449], [5.262, 2.775, 16.654]]}, "run_times": ["melt and quench of 2 cells with the learned potential PET-MAD, 64 runs (162 atoms): 1,917 to 4,628 s each on 4 vCPUs (AMD EPYC, Intel Xeon).", "r²SCAN relaxation, 128 runs (162 atoms): 103 to 1,247 s each on 16 vCPUs (AMD EPYC, Intel Xeon).", "HSE06 single point, 4 runs (162 atoms): 404 to 486 s each on 16 vCPUs (AMD EPYC)."]}